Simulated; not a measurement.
{"formula": "YVO4", "space_group": "I4_1/amd", "property": "the electronic permittivity and Born charges in a chosen functional, on the same structure", "method": {"name": "the electrons' response, starting from the crystal as relaxed in r²SCAN", "program": "our DFT code", "settings": {"functional": "hse06"}, "run_in": "HSE06", "as_run": ["Our DFT code calculated the response to a field by perturbation theory in HSE06, on the structure from r²SCAN."], "by_quantity": ["birefringence: HSE06, on the structure from r²SCAN, of the electrons alone, at long wavelengths; in size", "electronic permittivity: HSE06, on the structure from r²SCAN", "refractive index: HSE06, on the structure from r²SCAN, of the electrons alone, at long wavelengths"], "in_general": "Perturbation theory in the chosen functional, with no U, gives the electrons' response to a uniform field, with local fields and exchange and correlation. The structure and magnetic order stay the ground state's, so a difference between functionals is the electrons' alone. Against about 20 crystals' measurements, the mean permittivity in PBEsol was typically 10% high, in r²SCAN 4% high and in HSE06 2% off, more at narrow gaps. Our DFT code, or in a repeat VASP, gives the permittivity and the Born charges, and our own scripts impose the crystal's symmetry and the charges' sum rule, and take square roots for the indices."}, "notes": ["Our DFT code calculated the response to a field by perturbation theory in HSE06, on the structure from r²SCAN."], "values": {"electronic_permittivity_in_HSE06": 3.77, "refractive_index_in_HSE06": 1.94, "birefringence_in_HSE06": 0.177}, "structure": {"origin_choice": 2, "cell": {"a": 7.129, "c": 6.284}, "sites": [["Y", "4a", 0, 0.75, 0.125], ["V", "4b", 0, 0.25, 0.375], ["O", "16h", 0, 0.066, 0.2014]], "relaxed_in": "r²SCAN", "starting_structure": "a measured one from the Crystallography Open Database"}, "notes_on_the_results": {"notes": ["Electronic permittivity ε∞, with the ions held: 3.53 in the plane of a and b and 4.23 along c, with a mean of 3.77. Well below the gap and above the vibrations, the mean gives a refractive index of 1.940, and the birefringence is 0.177, with the higher index for a field along c.", "Born charges in e, as means over directions: Y +4.35, V +3.96 (principal values +3.52, +3.52 and +4.86), O −2.08 (principal values −3.94, −1.47 and −0.83)."]}, "run_times": {"this_calculation": ["Our DFT code, HSE06 single point (12 atoms, 3×3×3 k-mesh): 13 s on 16 vCPUs (Intel Xeon).", "Our DFT code, HSE06 DFPT permittivity and Born charges with their ground state (12 atoms, 3×3×3 k-mesh): 81 s on 16 vCPUs (AMD EPYC).", "Together these used 25 vCPU-minutes."]}}